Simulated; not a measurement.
{"formula": "Na2PuGeSe4", "space_group": "P2/m", "property": "band gap", "method": {"name": "HSE06, without phonons or spin–orbit coupling", "program": "dft", "known_error": "We have no test on such magnets, and in our tests on four magnetic dioxides of actinides HSE06 missed the measured gap by 0.3 eV on average."}, "notes": ["Whether the gap is direct is judged in the zone of the magnetic cell, which is twice as large as the crystal's primitive cell and folds its bands.", "Spin–orbit coupling, which is left out, splits a partly filled f shell, and may change this gap markedly.", "The remaining notes are on the crystal's structure and ground state.", "A partly filled 5f shell has several states in r²SCAN, and a calculation can end in one that is up to 0.1 eV per atom above the lowest, with another gap and another ranking of the magnetic orders.", "r²SCAN puts the filled 5f levels of plutonium too high and the empty ones too low, so the real gap may be much wider than r²SCAN's.", "r²SCAN+rVV10 can choose the wrong magnetic order, or give one to a crystal that really has none."], "caution": "The crystal's structure or ground state is in some doubt; see the notes after the results.", "structure": {"cell": {"a": 7.112, "b": 4.114, "c": 7.143, "beta": 108.94}, "sites": [["Na", "1a", 0, 0, 0], ["Na", "1e", 0.5, 0.5, 0], ["Pu", "1f", 0, 0.5, 0.5], ["Ge", "1g", 0.5, 0, 0.5], ["Se", "2m", 0.2464, 0, 0.7294], ["Se", "2n", 0.2566, 0.5, 0.2759]], "relaxed_in": "r²SCAN+rVV10", "starting_structure": "a calculated one from the Alexandria database"}, "values": {"band_gap_eV": 0.63, "gap_type": "indirect", "least_direct_gap_eV": 0.72, "band_gap_with_spin_orbit_eV": null}, "ground_state": {"method": "r²SCAN+rVV10", "program": "dft", "energy_above_hull_meV_per_atom": 74, "band_gap_eV": 0.3, "band_gap_with_spin_orbit_eV": 0.29, "magnetic_order": "antiferromagnetic"}, "notes_on_the_results": {"notes": ["HSE06 with spin–orbit coupling isn't set up here for magnets. The change that the coupling makes in r²SCAN+rVV10 would leave a gap of 0.62 eV, but what it does to this partly filled shell there needn't hold in HSE06.", "The remaining notes are on the crystal's structure and ground state.", "The ground state's moments on plutonium are the spins alone, without the orbital moments that spin–orbit coupling brings. The real moments on plutonium, and their order, may be quite different, or they may vanish."]}, "run_times": {"this_property": ["HSE06 single point with band energies, 3 runs (16 atoms, 3×3×3 k-mesh, spin-polarised): from 16 min (bands at 5 k-points) to 36 min (bands at 7 k-points) on 16 vCPUs (Intel Xeon), summing to 71 min.", "PBEsol+U single point, 3 runs (16 atoms, 6 k-points, spin-polarised): 23 to 69 s each on 4 vCPUs (Intel Xeon), summing to 2.3 min.", "PBEsol+U search for the lowest filling of the orbitals (16 atoms, 6 k-points, spin-polarised, light settings): 2.8 min on 4 vCPUs (Intel Xeon).", "Together these used 19 vCPU-hours."]}}